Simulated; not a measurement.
{"formula": "Ac2MgVO6", "space_group": "R-3", "property": "band gap", "method": {"name": "HSE06, without phonons or spin–orbit coupling, but for the values that name the coupling", "program": "dft", "known_error": "In our tests on seven magnetic oxides of Ti or V, HSE06's gap was 0.9 to 2.2 eV wider than the measured one."}, "notes": ["The least direct gap is taken within one spin.", "HSE06's band edges were sought on its k-mesh, at points where the ground state's bands lie at or near their edges, and where its own levels pointed to a narrower gap. So a place that symmetry doesn't fix is usually taken from those bands, and is only rough.", "Excitations within a partly filled d shell can absorb light far below this gap.", "That is with the moments along c, and is only an estimate, since a magnet's band edges may be other states in the two methods.", "Coordinates of k are in the reciprocal axes of the conventional cell.", "The remaining notes are on the crystal's structure and ground state.", "r²SCAN+U can choose the wrong magnetic order, or give one to a crystal that really has none.", "A U can give moments to a compound with one d electron that really has none, as it does the metal SrVO₃, and VO₂, whose ions really pair."], "values": {"band_gap_eV": 2.78, "gap_type": "indirect", "valence_top_at": "near k = (0.28, 0.42, 0.44)", "conduction_bottom_at": "near k = (0.11, 0.14, 0.22)", "least_direct_gap_eV": 2.85, "least_direct_gap_at": "near k = (0.28, 0.17, 0.44)", "band_gap_with_spin_orbit_eV": 2.77, "sizes_of_the_largest_moments_within_atomic_spheres_μB": {"V": 0.79}}, "structure": {"cell": {"a": 5.641, "c": 13.565}, "sites": [["Mg", "3a", 0, 0, 0], ["Ac", "6c", 0, 0, 0.2503], ["V", "3b", 0, 0, 0.5], ["O", "18f", 0.0092, 0.4641, 0.247]], "relaxed_in": "r²SCAN+U (U = 1 eV on V)", "starting_structure": "a calculated one, made by putting other elements into a structure from the Materials Project or the Crystallography Open Database and relaxing it with the learned potential PET-OMat"}, "ground_state": {"method": "r²SCAN+U", "program": "dft", "energy_above_hull_meV_per_atom": 0, "band_gap_eV": 1.2, "band_gap_with_spin_orbit_eV": 1.2, "magnetic_order": "ferromagnetic"}, "notes_on_the_results": {"notes": ["Both edges belong to the majority spin.", "The gap with spin–orbit coupling is HSE06's, less the 0.01 eV that the coupling takes from the gap in r²SCAN+U on this structure."]}, "run_times": {"this_property": ["HSE06 single point with band energies (10 atoms, 4×4×4 k-mesh, bands at 3 k-points, spin-polarised): 2.9 min on 16 vCPUs (AMD EPYC)."]}}